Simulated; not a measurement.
{"material": "amorphous SiO₂/largely crystalline HfO₂ with an oxide layer of 75% Ra and 25% Ta", "family": "dipole layers between amorphous silica and largely crystalline hafnia", "design": {"dopant": "Ra", "codopant": "Ta", "share": 25}, "added_cations_1e14_per_cm2": {"Ra": 5.44, "Ta": 1.81}, "method": "Learned potentials made this structure. NEP89 quenched the two films, and PET-MAD relaxed them, and then, with every mass set to 25 u, melted the middle of the stack at 5000 K, held it at 3200 K for 4.5 ps, cooled it to 1400 K in 9 ps and then to 100 K, and relaxed it. r²SCAN at 500 eV (PAW, Γ point, dipole correction) then relaxed it for up to 12 steps, towards 0.12 eV/Å. Atoms tagged 0 stayed where the potentials put them, and those tagged 2 moved as one body. The undoped stacks' and crystalline oxides' values were calculated beforehand in the DFT code, with the same PAW files. A threshold shift is the vacuum step of a blank, which is the same stack with a layer of HfO₂, less this stack's.", "check_against_measurements": "This method missed its check: for six elements, differences between mean shifts were 0.32 V off, where 0.25 was allowed and predicting no change gives 0.44. That supports a large change's direction, and not its size. The other quantities are unchecked. No measured shift was compared for Ra.", "limits": "There is no silicon channel, gate metal or fixed charge, and the layer was put at the interface by hand. The potentials have no explicit long-range electrostatics. PET-MAD's energies favour large dipoles more than r²SCAN's do, so it probably exaggerates differences between layers. The slab's free faces can set its gap. The melt's height is fixed by an assumed volume for each oxide, which the added thickness mostly repeats.", "note": "This is one small glass. Its step scatters from glass to glass by 0.6 to 1.2 V, depending on the layer, so only the mean of many is a prediction. A state's shares are as the DFT code divides it among the atoms, and another division would give other shares.", "zero_of_the_shifts": "The blank only adds HfO₂ to HfO₂, which should shift nothing, yet its vacuum step lies 0.26 ± 0.05 V from that of the stack with no layer, for an unknown cause. So the zero of these shifts is unsure by about that much, and those from the blank were mostly more negative than the measured ones.", "threshold_shift_of_all_cells_V": {"mean": -0.951, "standard_error": 0.089, "cells": 128, "mean_from_the_stack_with_no_layer": -0.686}, "r2SCAN": {"vacuum_step_hafnia_less_silica_eV": -0.454, "slab_gap_eV": 4.186, "highest_filled_state_shares": {"O": 0.94, "Si": 0.05, "Hf": 0.0, "Ra": 0.02, "Ta": 0.0}, "lowest_empty_state_shares": {"O": 0.62, "Si": 0.07, "Hf": 0.05, "Ra": 0.16, "Ta": 0.11}, "threshold_shift_V": -1.186, "largest_force_left_eV_per_angstrom": 0.107, "dopants": {"Ra": {"effective_coordination_number": 5.75, "oxygen_bond_angstrom": 2.789, "share_of_its_oxygens_on_Si": 0.26, "share_of_its_oxygens_on_Hf": 0.67}, "Ta": {"effective_coordination_number": 4.29, "oxygen_bond_angstrom": 1.881, "share_of_its_oxygens_on_Si": 0.22, "share_of_its_oxygens_on_Hf": 0.33}}, "Si_O_Si_bridges": 45, "oxygens_on_one_Si": 6, "O_O_bonds": 0}, "HSE06_on_that_structure": {"vacuum_step_hafnia_less_silica_eV": -0.573, "slab_gap_eV": 5.207}, "structure_from_the_learned_potentials": {"cell_angstrom": [10.5, 10.5, 30.0], "elements": "O O Si O Si O Si O O O O Si O Si O O Si O O O O O O Si O O O O Si O O O Si Si Si O O Si O O Si O Si O O Si Si O O Si O Si Si O Si Si O O O O O O O O O O O Si O O Si Si O O Hf Hf O O O Hf Hf O O O O Hf Hf O Hf O Hf Hf O O O O O O O Hf Hf O O O O O O O O O Hf Hf O O O Hf Hf O O Hf O Hf O O O O Hf O Hf Hf O Hf Hf O O O O O Hf O Hf O O O Ra O Ra O O Ta O Ra Ra O O O O Ta Ra O Ra O O", "tags": "0000110011101101010100000011000010000101101100111010111101000110010010101112212211121221222121112122111121111221121212222122211122211222121212211111111111111111111", "positions_angstrom": [[2.664, 7.051, 7.462], [5.564, 3.476, 7.933], [6.219, 0.589, 6.963], [2.446, 10.055, 8.873], [3.88, 2.761, 11.966], [6.385, 0.978, 10.493], [6.163, 3.412, 6.432], [1.375, 8.033, 5.429], [4.768, 1.398, 12.481], [6.826, 6.998, 10.074], [9.444, 8.616, 11.69], [8.824, 4.387, 7.25], [6.124, 5.079, 11.471], [7.342, 4.013, 11.418], [7.292, 1.156, 8.075], [0.144, 6.404, 12.131], [5.41, 6.345, 5.939], [4.237, 6.777, 9.929], [6.736, 7.254, 5.63], [0.287, 10.348, 10.037], [0.376, 8.959, 7.68], [8.032, 5.595, 7.93], [9.531, 3.603, 8.491], [0.558, 3.048, 8.513], [3.46, 4.846, 8.511], [6.916, 9.828, 6.228], [7.004, 2.742, 12.423], [7.374, 3.358, 9.936], [0.179, 8.973, 6.082], [4.008, 6.889, 5.245], [3.392, 2.081, 8.533], [5.607, 4.732, 5.615], [10.138, 5.008, 12.821], [7.649, 8.38, 6.42], [3.836, 6.4, 8.388], [9.908, 4.815, 6.11], [5.872, 1.86, 5.966], [10.411, 1.279, 10.588], [5.21, 6.528, 7.538], [1.073, 7.993, 10.106], [1.121, 2.375, 12.796], [7.77, 8.082, 8.031], [5.532, 6.567, 10.944], [9.36, 6.733, 9.809], [9.162, 8.438, 5.783], [3.307, 0.58, 7.911], [7.976, 6.822, 8.976], [10.496, 1.34, 12.214], [1.255, 2.308, 14.42], [0.934, 4.253, 6.004], [3.97, 3.85, 13.091], [4.21, 3.451, 8.797], [7.475, 1.754, 9.558], [8.653, 4.671, 12.153], [1.056, 9.299, 9.109], [6.303, 1.305, 12.064], [0.987, 2.714, 5.383], [4.361, 3.255, 10.456], [1.383, 4.032, 7.534], [1.86, 5.415, 5.371], [4.829, 0.07, 7.659], [0.773, 2.564, 10.03], [8.868, 1.355, 10.212], [2.594, 0.757, 6.456], [7.766, 3.491, 6.451], [10.297, 5.066, 14.441], [0.278, 0.039, 5.575], [2.464, 6.873, 5.842], [5.22, 7.34, 12.281], [0.528, 1.597, 7.764], [10.283, 7.428, 10.925], [1.073, 1.298, 6.234], [5.107, 6.764, 15.934], [2.691, 5.3, 15.549], [9.032, 5.235, 20.589], [2.431, 8.706, 24.334], [0.961, 8.709, 22.941], [2.501, 6.744, 20.631], [8.932, 8.717, 22.734], [2.433, 1.704, 24.334], [8.704, 8.499, 20.681], [7.081, 1.637, 19.903], [4.961, 6.995, 21.063], [1.286, 10.457, 24.755], [0.687, 10.331, 17.199], [2.432, 5.202, 24.332], [10.349, 3.455, 23.219], [2.49, 3.816, 20.067], [7.686, 5.208, 24.318], [3.73, 6.955, 24.704], [5.095, 6.956, 23.229], [3.583, 1.988, 20.567], [3.729, 10.455, 24.709], [7.958, 4.358, 19.171], [9.94, 3.387, 21.07], [4.133, 5.918, 18.448], [8.932, 1.706, 22.736], [9.89, 1.727, 18.887], [0.964, 5.205, 22.936], [5.093, 10.456, 23.231], [3.916, 5.29, 20.451], [7.753, 6.785, 20.458], [4.569, 0.028, 21.041], [9.84, 10.452, 20.976], [3.678, 8.71, 22.748], [6.276, 0.005, 17.192], [10.212, 6.954, 21.133], [4.838, 3.535, 21.09], [4.395, 1.61, 18.842], [6.208, 8.708, 22.935], [5.096, 3.455, 23.228], [0.947, 3.225, 18.864], [0.096, 5.176, 19.233], [6.21, 1.704, 22.942], [1.589, 6.732, 17.619], [10.351, 6.957, 23.217], [3.725, 8.597, 20.593], [8.983, 6.96, 24.687], [6.54, 10.454, 24.753], [7.685, 8.708, 24.32], [8.936, 5.208, 22.734], [8.517, 4.555, 17.287], [1.285, 3.456, 24.755], [8.981, 10.459, 24.697], [3.682, 1.703, 22.748], [1.796, 1.39, 19.692], [0.526, 10.367, 19.113], [4.574, 9.041, 18.872], [7.687, 1.705, 24.324], [10.347, 10.459, 23.221], [3.73, 3.452, 24.704], [5.864, 0.222, 19.099], [8.829, 1.728, 20.623], [6.21, 5.208, 22.934], [6.54, 3.46, 24.75], [1.288, 6.954, 24.75], [1.914, 9.033, 19.742], [8.98, 3.458, 24.69], [0.959, 7.09, 19.455], [3.682, 5.202, 22.748], [1.243, 3.906, 15.62], [0.964, 1.708, 22.939], [6.542, 6.958, 24.748], [7.288, 9.449, 19.803], [6.549, 7.404, 18.124], [7.032, 0.129, 12.928], [8.48, 1.086, 16.411], [2.112, 3.025, 17.231], [2.966, 8.287, 15.989], [8.494, 9.373, 13.137], [0.68, 3.87, 12.38], [0.015, 7.819, 15.761], [3.163, 0.524, 16.757], [7.665, 8.068, 14.029], [8.55, 6.393, 16.768], [9.932, 8.512, 19.025], [9.598, 10.026, 14.396], [3.373, 6.605, 16.743], [4.939, 8.793, 14.123], [7.397, 3.468, 16.162], [5.853, 4.76, 14.439], [10.274, 3.674, 16.977], [2.445, 1.995, 11.984]]}, "structure_after_r2SCAN": {"cell_angstrom": [10.5, 10.5, 30.0], "elements": "O O Si O Si O Si O O O O Si O Si O O Si O O O O O O Si O O O O Si O O O Si Si Si O O Si O O Si O Si O O Si Si O O Si O Si Si O Si Si O O O O O O O O O O O Si O O Si Si O O Hf Hf O O O Hf Hf O O O O Hf Hf O Hf O Hf Hf O O O O O O O Hf Hf O O O O O O O O O Hf Hf O O O Hf Hf O O Hf O Hf O O O O Hf O Hf Hf O Hf Hf O O O O O Hf O Hf O O O Ra O Ra O O Ta O Ra Ra O O O O Ta Ra O Ra O O", "tags": "0000110011101101010100000011000010000101101100111010111101000110010010101112212211121221222121112122111121111221121212222122211122211222121212211111111111111111111", "positions_angstrom": [[2.664, 7.051, 7.462], [5.564, 3.476, 7.933], [6.219, 0.589, 6.963], [2.446, 10.055, 8.873], [3.831, 2.951, 12.001], [6.35, 1.031, 10.513], [6.163, 3.412, 6.432], [1.375, 8.033, 5.429], [4.674, 1.563, 12.474], [6.826, 7.051, 10.059], [9.239, 8.72, 11.455], [8.824, 4.387, 7.25], [5.986, 5.154, 11.35], [7.207, 4.104, 11.313], [7.292, 1.156, 8.075], [0.007, 6.572, 12.131], [5.41, 6.345, 5.939], [4.209, 6.862, 9.89], [6.736, 7.254, 5.63], [0.291, 10.438, 10.023], [0.376, 8.959, 7.68], [8.032, 5.595, 7.93], [9.531, 3.603, 8.491], [0.558, 3.048, 8.513], [3.46, 4.846, 8.511], [6.916, 9.828, 6.228], [6.94, 2.872, 12.373], [7.298, 3.388, 9.859], [0.179, 8.973, 6.082], [4.008, 6.889, 5.245], [3.392, 2.081, 8.533], [5.607, 4.732, 5.615], [9.917, 5.164, 12.71], [7.649, 8.38, 6.42], [3.836, 6.4, 8.388], [9.908, 4.815, 6.11], [5.872, 1.86, 5.966], [10.387, 1.351, 10.605], [5.21, 6.528, 7.538], [1.03, 8.071, 10.124], [1.005, 2.584, 12.811], [7.77, 8.082, 8.031], [5.495, 6.693, 10.929], [9.391, 6.737, 9.725], [9.162, 8.438, 5.783], [3.307, 0.58, 7.911], [7.971, 6.824, 8.976], [10.464, 1.467, 12.215], [1.027, 2.548, 14.434], [0.934, 4.253, 6.004], [3.982, 4.097, 13.048], [4.21, 3.451, 8.797], [7.44, 1.776, 9.562], [8.522, 4.845, 11.905], [1.031, 9.353, 9.117], [6.206, 1.44, 12.075], [0.987, 2.714, 5.383], [4.323, 3.294, 10.442], [1.383, 4.032, 7.534], [1.86, 5.415, 5.371], [4.829, 0.07, 7.659], [0.784, 2.606, 10.028], [8.846, 1.415, 10.213], [2.594, 0.757, 6.456], [7.766, 3.491, 6.451], [9.77, 5.185, 14.311], [0.278, 0.039, 5.575], [2.464, 6.873, 5.842], [5.235, 7.517, 12.24], [0.528, 1.597, 7.764], [10.187, 7.532, 10.876], [1.073, 1.298, 6.234], [4.483, 6.963, 15.861], [1.925, 5.7, 15.444], [8.291, 5.616, 20.498], [1.622, 9.094, 24.218], [0.152, 9.097, 22.824], [1.764, 7.12, 20.52], [8.123, 9.105, 22.617], [1.624, 2.092, 24.217], [7.952, 8.893, 20.559], [6.354, 1.929, 19.686], [4.206, 7.376, 20.948], [0.477, 10.846, 24.638], [-0.093, 10.69, 17.109], [1.623, 5.59, 24.215], [9.54, 3.844, 23.102], [1.751, 4.182, 19.985], [6.877, 5.596, 24.202], [2.921, 7.343, 24.588], [4.286, 7.345, 23.112], [2.909, 2.32, 20.395], [2.92, 10.843, 24.593], [7.145, 4.714, 19.176], [9.19, 3.772, 20.976], [3.41, 6.222, 18.368], [8.123, 2.095, 22.62], [9.147, 2.116, 18.767], [0.155, 5.593, 22.819], [4.284, 10.844, 23.114], [3.161, 5.655, 20.328], [7.03, 7.164, 20.456], [3.803, 0.395, 20.943], [9.045, 10.849, 20.852], [2.869, 9.098, 22.632], [5.687, 0.23, 16.915], [9.476, 7.343, 21.03], [4.099, 3.899, 20.974], [3.707, 1.906, 18.681], [5.398, 9.096, 22.818], [4.287, 3.844, 23.112], [0.261, 3.573, 18.768], [-0.701, 5.562, 19.068], [5.401, 2.093, 22.825], [0.995, 7.178, 17.592], [9.542, 7.345, 23.1], [3.0, 8.992, 20.449], [8.174, 7.348, 24.57], [5.73, 10.842, 24.636], [6.876, 9.096, 24.204], [8.126, 5.597, 22.617], [7.859, 4.726, 17.316], [0.476, 3.845, 24.638], [8.172, 10.847, 24.58], [2.873, 2.091, 22.631], [1.076, 1.754, 19.576], [-0.221, 10.747, 19.018], [3.828, 9.396, 18.711], [6.878, 2.094, 24.208], [9.538, 10.847, 23.105], [2.921, 3.84, 24.588], [5.194, 0.52, 18.784], [8.051, 2.129, 20.474], [5.401, 5.596, 22.818], [5.731, 3.848, 24.633], [0.479, 7.342, 24.633], [1.154, 9.426, 19.682], [8.171, 3.846, 24.573], [0.233, 7.484, 19.366], [2.872, 5.591, 22.631], [0.687, 4.176, 15.578], [0.154, 2.096, 22.823], [5.732, 7.346, 24.631], [6.492, 9.745, 19.684], [5.784, 7.533, 18.19], [6.859, 0.277, 12.997], [7.996, 1.313, 16.083], [1.512, 3.391, 17.223], [2.407, 8.618, 15.803], [8.265, 9.43, 12.937], [0.518, 4.05, 12.339], [-0.754, 7.986, 15.818], [2.416, 0.837, 16.577], [7.546, 8.114, 13.903], [7.679, 6.472, 16.602], [9.185, 8.873, 18.897], [9.417, 10.07, 14.132], [2.729, 6.953, 16.598], [4.638, 9.066, 14.21], [6.848, 3.636, 16.127], [5.907, 5.339, 14.285], [9.666, 3.995, 16.865], [2.373, 2.226, 12.074]]}, "run_times": ["melt and quench of 2 cells with the learned potential PET-MAD, 64 runs (163 atoms): 2,093 to 5,482 s each on 4 vCPUs (AMD EPYC, Intel Xeon).", "r²SCAN relaxation, 128 runs (163 atoms): 359 to 2,235 s each on 16 vCPUs (AMD EPYC, Intel Xeon).", "HSE06 single point, 4 runs (163 atoms): 521 to 1,198 s each on 16 vCPUs (AMD EPYC, Intel Xeon)."]}